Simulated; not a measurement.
{"formula": "CaPt4B", "space_group": "P6/mmm", "property": "orbital make-up of the electronic states", "method": {"name": "r²SCAN, with Löwdin's projections of the states", "program": "our DFT code", "known_error": "In our tests on 61 crystals, our DFT code and VASP agreed within 0.05 eV on a centre and 1 point on a share nine times in ten, but another choice of orbitals often changes a share by 10 to 60% of itself, and typically moves a centre by 0.1 eV, or by 0.3 for an early metal's d and 0.7 for a metal's p."}, "notes": ["Our DFT code projects the states on free atoms' orbitals, made orthogonal by Löwdin's method, and our own script averages over energy, so counts and shares are approximate.", "A shell's centre is the mean energy of the middle 80% of its filled states, over all its element's atoms, and its marks are the means around their 10% and 90% points. Its count includes its share of the bonds, so a formally empty shell has one too.", "Energies are from the Fermi level, and states are counted down to −12 eV, or −17 for B 2p. A shell may have gaps between its marks, so its centre is a mean and needn't be a level. Weight in a distant band can pull a mark far out, and the centre too.", "Densities of states are of both spins, and are converged to about 5%, except beside narrow peaks and in dips. Those at the Fermi level are averaged over about 0.1 eV, so beside a steep edge they take in its tail.", "The rest of the states lies in shells that aren't named, such as most elements' outer s, or in no orbital, as between the atoms. Most metals' empty p shells aren't projected on, so their neighbours' counts and shares take in part of that weight.", "The empty d shell of Ca is projected on for the shares, and not for the counts.", "The d shell of Ca is wide enough to take in part of the neighbours' states, so its weight at the Fermi level can be too high.", "These states are calculated without spin–orbit coupling, which would split Pt 5d."], "structure": {"cell": {"a": 5.453, "c": 7.552}, "sites": [["Ca", "1a", 0, 0, 0], ["Ca", "1b", 0, 0, 0.5], ["Pt", "2c", "1/3", "2/3", 0], ["Pt", "6i", 0.5, 0, 0.3019], ["B", "2d", "1/3", "2/3", 0.5]], "relaxed_in": "r²SCAN", "starting_structure": "a calculated one from the Open Quantum Materials Database"}, "values": {"filled_shells": {"Pt 5d": {"electrons_per_atom": 9.0, "centre_eV": -3.36, "lower_mark_eV": -6.1, "upper_mark_eV": -0.9}, "B 2p": {"electrons_per_atom": 2.6, "centre_eV": -5.35, "lower_mark_eV": -7.8, "upper_mark_eV": -1.2}}, "states_at_the_fermi_level_per_eV_per_atom": 0.44, "mean_states_per_eV_per_atom_in_ranges_from_the_fermi_level": {"−1.5 to 0 eV": 0.8, "−0.3 to 0 eV": 0.52, "0 to 0.3 eV": 0.35, "0 to 1.5 eV": 0.31}, "shares_at_the_fermi_level_percent": {"Pt 5d": 72, "B 2p": 7, "Ca 3d": 4, "the rest": 17}, "states_at_the_fermi_level_per_eV_per_atom_of_its_element": {"Ca 3d": 0.11, "Pt 5d": 0.48, "B 2p": 0.19}}, "ground_state": {"method": "r²SCAN", "program": "our DFT code", "energy_above_hull_meV_per_atom": 22, "magnetic_order": "none"}, "notes_on_the_results": {"notes": ["Within 1.5 eV of the Fermi level the density of states, per eV and atom and averaged over about 0.1 eV, is highest (1.28) at −0.85 eV. It stays above half of that from −1.18 to −0.23 eV. Within 1.5 eV of the Fermi level it is lowest (0.22) at +0.50 eV."]}, "run_times": {"this_property": ["Our DFT code, r²SCAN single point with density of states, 2 runs (12 atoms, 320 k-points, 1,764-point k-mesh for the density of states): 12 to 14 s each on 16 vCPUs (AMD EPYC).", "Of these, the runs added for the analysis of the shells (methods run: r²SCAN) used 3.7 vCPU-minutes.", "Of these, the runs added for the analysis of the Fermi level (methods run: r²SCAN) used 3.2 vCPU-minutes.", "A calculation may also rest on runs that weren't added for it."]}}